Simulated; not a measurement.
{"formula": "Zr2CuAs3", "space_group": "P-4m2", "property": "relaxed structure and formation energy", "method": {"name": "r²SCAN", "program": "dft", "known_error": "On compounds other than oxides and halides in our tests, it missed measured formation enthalpies by 0.06 eV per atom and volumes by 1.6% on average. Its competing phases and elements may have used any of our builds. Put on one zero, their energies agreed within 0.13 meV per atom in nine of ten, but about one magnetic run in fifty ended in another state."}, "notes": ["A learned potential took the relaxation's first steps, and DFT finished it. No distortion of lower symmetry was looked for, except any that an order of spins or orbitals brings, so the crystal may be unstable against one.", "The hull is built from a list of measured and predicted phases of these elements, in the same method. Most of those were relaxed by a learned potential and then loosely by DFT, which in a few left the potential's cell as it was.", "In our tests the cohesive energies of 22 transition metals missed by 0.4 eV per atom on average, and a compound carries its elements' errors in proportion.", "The states at the Fermi level are averaged over about 0.1 eV.", "A label such as As1 counts that element's sites, in the structure's order.", "The formation energy is relative to ω-Zr (lower in r²SCAN than its usual form), fcc Cu and black As (not its usual form).", "Our list of phases has no other structure of this formula, so none was compared."], "values": {"formation_energy_eV_per_atom": -0.813, "energy_above_hull_meV_per_atom": 111, "cohesive_energy_eV_per_atom": 4.79, "band_gap_eV": 0.0, "states_at_fermi_level_per_eV_per_atom": 0.29, "unenhanced_sommerfeld_coefficient_mJ_per_K2_per_mol_of_atoms": 0.68, "density_g_per_cm3": 7.06, "volume_Å3_per_atom": 18.47, "magnetic_order": "none", "dimensions_of_bonding": 3, "is_polar": false, "nearest_neighbours_Å": {"Cu–As": 2.62, "Zr–As": 2.73}, "neighbours": {"Zr": "7 As (4 at 2.73, 1 at 2.88 and 2 at 2.89 Å), 2 Cu at 2.89 Å and 4 Zr at 3.70 Å", "Cu": "4 As at 2.62 Å and 4 Zr at 2.89 Å", "As1": "4 Cu at 2.62 Å and 4 Zr at 2.89 Å", "As2": "5 Zr (4 at 2.73 and 1 at 2.88 Å)"}, "shortest_distances_of_other_pairs_Å": {"Cu–Cu": 3.7}, "lowest_mixture_of_other_formulas": [{"formula": "ZrCu2As2", "space_group": "P-3m1", "share_of_atoms": 0.417, "formation_energy_eV_per_atom": -0.577, "structure_is_by_analogy": true}, {"formula": "ZrAs", "space_group": "P6_3/mmc", "share_of_atoms": 0.333, "formation_energy_eV_per_atom": -1.332, "structure_is_from": "the Materials Project"}, {"formula": "ZrAs2", "space_group": "Pnma", "share_of_atoms": 0.25, "formation_energy_eV_per_atom": -0.959, "structure_is_from": "the Materials Project"}], "energy_above_that_mixture_meV_per_atom": 111}, "structure": {"cell": {"a": 3.704, "c": 8.074}, "sites": [["Zr", "2g", 0, 0.5, 0.274], ["Cu", "1a", 0, 0, 0], ["As", "1b", 0.5, 0.5, 0], ["As", "2g", 0, 0.5, 0.6308]], "relaxed_in": "r²SCAN", "before_relaxation": {"source": "a calculated one from the Alexandria database", "space_group": "P-4m2", "cell": {"a": 3.728, "c": 8.081}, "sites": [["Zr", "2g", 0, 0.5, 0.2724], ["Cu", "1a", 0, 0, 0], ["As", "1b", 0.5, 0.5, 0], ["As", "2g", 0, 0.5, 0.6307]]}}, "notes_on_the_results": {"notes": ["Through its 7 As, Zr shares faces with 2 Zr, edges with 6 Zr and 2 Cu, and corners with 8 Zr and 4 Cu. Through its 4 As, Cu shares edges with 4 Zr and 4 Cu, and corners with 8 Zr and 4 Cu (Cu–As–Cu 180°).", "No lower state came from starting with parallel spins."]}, "run_times": {"relaxation_and_ground_state": ["The learned potential PET-MAD, first guess at the structure, which DFT may not use (6 atoms): 10 s on 4 vCPUs (Intel Xeon).", "r²SCAN single point, 5 runs (6 atoms): from 8 s (294 k-points, light settings) to 21 s (294 k-points, spin-polarised, light settings) on 4 vCPUs (Intel Xeon), summing to 70 s.", "r²SCAN relaxation (6 atoms, 384 k-points, 5 steps): 17 s on 4 vCPUs (Intel Xeon).", "r²SCAN relaxation (6 atoms, 768 k-points, 3 steps): 14 s on 16 vCPUs (Intel Xeon).", "r²SCAN single point with band energies (6 atoms, 384 k-points, bands at 198 k-points): 21 s on 4 vCPUs (Intel Xeon).", "Together these used 12 vCPU-minutes."]}}